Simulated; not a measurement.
{"formula": "BaAu2O2", "space_group": "I4_1/amd", "property": "refractive index and optical absorption", "method": {"name": "r²SCAN by independent particles, moved to HSE06's gap, without excitons, local fields, phonons or spin–orbit coupling", "program": "dft", "known_error": "In our tests on 54 crystals with direct gaps over 1.2 eV, it missed the refractive index measured below the gap by 3% on average, while Abbe numbers were about a quarter too high, and absorption near the edge was often only half the measured."}, "notes": ["If p, d or f levels of Au form a band edge, spin–orbit coupling mixes them, which can shrink the spread between polarisations.", "The onsets share the error of HSE06's gap. In our tests on 150 semiconductors to which it gave 1 to 4 eV, HSE06 missed the measured gap by 0.3 eV on average, and was up to about 1 eV too narrow in ionic ones.", "The remaining notes are on the crystal's structure and ground state.", "In our tests on compounds of Rh, Ir, Pd, Pt or Au with oxygen or a halogen, the gap in r²SCAN was typically 30 to 50% narrower than HSE06's, which may itself be too wide.", "With spin–orbit coupling a gap in r²SCAN is usually too narrow, so it needn't be nearer the real one than the gap without."], "caution": "Some of these results are doubtful; see the notes after them.", "values": {"refractive_index_at_long_wavelengths": 2.41, "electronic_permittivity": 5.8, "refractive_index_at_589_nm": 2.57, "refractive_index_at_589_nm_by_polarisation": {"across c": 2.58, "along c": 2.56}, "birefringence_at_long_wavelengths": 0.0, "birefringence_at_589_nm": 0.021, "abbe_number": null, "onset_of_direct_absorption_at_1_per_μm_eV": 2.7, "onset_above_band_gap_eV": 0.07, "onset_of_direct_absorption_at_10_per_μm_eV": 3.27, "direct_absorption_at_589_nm_per_μm": 0, "efficiency_of_an_ideal_solar_cell_0.5_μm_thick_by_direct_absorption_percent": 8.5}, "structure": {"origin_choice": 2, "cell": {"a": 6.009, "c": 10.61}, "sites": [["Ba", "4a", 0, 0.75, 0.125], ["Au", "8d", 0, 0, 0.5], ["O", "8e", 0, 0.25, 0.121]], "relaxed_in": "r²SCAN", "starting_structure": "a guess, made by putting other elements into another crystal's structure, and relaxing or resizing it with learned potentials"}, "ground_state": {"method": "r²SCAN", "program": "dft", "energy_above_hull_meV_per_atom": 77, "magnetic_order": "none"}, "notes_on_the_results": {"notes": ["Every transition is moved up by 0.65 eV, which makes the least direct gap 2.62 eV, as in HSE06. That is also its band gap.", "The transition across r²SCAN's least direct gap, at Γ, is allowed: its Kane energy 2|p|²/m is 1.56 eV, as a mean over polarisations (2.3 across c and 0.00 along c). That is summed over the 2 transitions within about 0.03 eV of the lowest.", "Some polarisation reaches 1 per μm at 2.66 eV, and at 2.97 eV all of them do, a spread of 0.30 eV. By axis, it is first reached at 2.66 eV across c and 2.97 eV along c.", "Up to 10 eV, the mean ε₂, smoothed by 0.1 eV, has peaks of 6.9 at 6.3 eV and 3.7 at 9.5 eV.", "The mean index rises by 0.1704 from 656 to 486 nm, for an Abbe number of 9.2, which doesn't count, since the crystal absorbs at or near those wavelengths.", "Sunlight (AM1.5G) offers 4.8 mA/cm² above the band gap of 2.62 eV, of which a film 500 nm thick on a mirror, with no reflection at its front, absorbs 4.0. With only the radiative loss of a perfect absorber with that gap, a film's efficiency would be 8.5%.", "Spin–orbit coupling, which is left out, narrows the least direct gap by 0.54 eV, and may move the onsets by as much. The absorption at 589 nm could then be much stronger. A solar cell's efficiency could be far from this one."]}, "run_times": {"this_property": ["HSE06 single point with band energies (10 atoms, 75 k-points, bands at 2 k-points): 18 s on 16 vCPUs (Intel Xeon).", "r²SCAN single point with independent-particle optics (10 atoms, 5×5×5 k-mesh, 108 bands, k·p interpolation between the k-points): 54 s on 4 vCPUs (Intel Xeon).", "r²SCAN single point with independent-particle optics (10 atoms, 5×5×5 k-mesh, 1 k-point for the optics, 27 empty bands): 15 s on 4 vCPUs (Intel Xeon).", "Together these used 9.4 vCPU-minutes."]}}